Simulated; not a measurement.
{"formula": "Zr3O3N2", "space_group": "Cm", "property": "point defect", "of": {"defect": "C on O's site", "site": ["O", "2a", 0.5504, 0, 0.0058]}, "method": {"name": "r²SCAN supercell at one k-point, searched from several starting structures in PBEsol, relaxed in VASP, given its energies by single points in our DFT code, corrected for its size, and set against HSE06's band edges", "program": "VASP 6.6.1 for the supercells' structures, with our DFT code for their energies, our DFT code for the band edges and the permittivity, and pydefect 0.10.1 for the correction", "known_error": "Twenty-four acceptors' levels were 0.26 eV from measured ones on average, and mostly too deep; formation energies were 0.5 eV off for Schottky and Frenkel pairs, nearly all in halides, and a like calculation of neutral oxygen vacancies was 0.8 eV off. All those tests but the oxygen vacancies' had VASP's energies for the supercells, and not our DFT code's. The cells weren't relaxed again in our DFT code, which would usually change the energies only slightly. A capture's relaxation and emission peak are more sensitive to that."}, "notes": ["The remaining notes are on the crystal's structure and ground state.", "The gap in r²SCAN is typically 20 to 30% too narrow, by our tests."], "structure": {"cell": {"a": 10.599, "b": 4.053, "c": 10.655, "beta": 90.39}, "sites": [["Zr", "2a", 0, 0, 0], ["Zr", "2a", 0.0025, 0, 0.3707], ["Zr", "2a", 0.0473, 0, 0.6823], ["Zr", "2a", 0.665, 0, 0.1903], ["Zr", "2a", 0.7147, 0, 0.4939], ["Zr", "2a", 0.7173, 0, 0.8711], ["O", "2a", 0.5504, 0, 0.0058], ["O", "2a", 0.6104, 0, 0.6866], ["O", "2a", 0.8093, 0, 0.046], ["O", "2a", 0.8124, 0, 0.3187], ["O", "2a", 0.8975, 0, 0.8155], ["O", "2a", 0.9018, 0, 0.5503], ["N", "2a", 0.0934, 0, 0.1785], ["N", "2a", 0.1531, 0, 0.8607], ["N", "2a", 0.1578, 0, 0.516], ["N", "2a", 0.5596, 0, 0.3595]], "relaxed_in": "r²SCAN", "starting_structure": "a calculated one from the Materials Project"}, "values": {"host_band_gap_eV": 3.88, "stable_charges": [4, 3, 2, -2], "further_charges_may_be_stable": true, "transition_levels": [{"charges": "+4/+3", "above_valence_band_eV": 1.09, "below_conduction_band_eV": 2.79}, {"charges": "+3/+2", "above_valence_band_eV": 1.16, "below_conduction_band_eV": 2.72}, {"charges": "+2/-2", "above_valence_band_eV": 1.77, "below_conduction_band_eV": 2.11}], "formation_energy_with_fermi_level_at_valence_band_top_eV": {"+4": -1.9, "+3": -0.81, "+2": 0.35, "+1": 2.28, "0": 4.62, "-1": 6.06, "-2": 7.44}, "formation_energy_with_fermi_level_in_mid_gap_eV": 3.56, "growth_for_these_energies": {"favours_the_defect": "most", "chemical_potentials_from_elements_at_0_K_eV": {"C": 0.0, "O": -4.21}, "in_equilibrium_with": ["elemental C", "solid Zr₂ON₂ from the Materials Project", "solid ZrN from our own calculations"]}, "unpaired_electrons": {"+4": 0, "+3": 1, "+2": 0, "-2": 0}}, "ground_state": {"method": "r²SCAN", "program": "our DFT code", "energy_above_hull_meV_per_atom": 3, "magnetic_order": "none"}, "notes_on_the_results": {"notes": ["Charges from +4 to −2 were calculated, in a supercell of 80 atoms whose images lie 10.6 Å apart. There, at one mean-value k-point, away from Γ, VASP relaxed 23 defect structures with PBEsol, and then, with r²SCAN, the best at each charge that the defect held. A relaxation stops, often at its first step in the second functional, once it is predicted to gain under 4 meV more in the first or 8 meV in the second, and that gain is counted. One that runs out of steps may have up to 50 meV left. The size correction (after Kumagai and Oba) uses a static permittivity of 13 to 25 by axis. Of three sites it is on the one that is lowest at a charge of −2, by 1.15 and 1.59 eV in PBEsol. Its other charges were started only there, and on another site its levels may differ. Of the six sites that O has, only three were calculated.", "Aligned by the mean electrostatic potential, HSE06's valence-band top lies 0.50 eV below r²SCAN's, and its conduction-band bottom 0.30 eV above r²SCAN's, whose gap is 3.08 eV with the supercell's settings. Unless it is said below, a deep level stays put while those edges move, so its depth changes by that edge's shift.", "The formation energies and levels are from single points in our DFT code with r²SCAN, at the same k-point, on the structures that VASP relaxed: the perfect cell's and the defect's at charges of +4, +3, +2, +1, 0, −1 and −2, and also as the trapped hole distorts it. The elements' energies are our DFT code's too, as the chemical potentials are. The structures, the spins, the orbitals that decide which states count and the relaxation that follows a capture are VASP's. So are r²SCAN's own gap and band edges above.", "The level (+2/−2) takes more than one electron at once (negative U), and there the charge +1 lies 0.16 eV higher, 0 lies 0.72 eV higher and −1 lies 0.39 eV higher.", "At a charge of −2, it has 4 Zr at 2.07 to 2.20 Å, where O had 4 Zr at 2.10 to 2.30 Å. At a charge of +2, it has 1 N at 1.32 Å and 2 Zr at 2.19 to 2.32 Å, where O had 4 Zr at 2.10 to 2.30 Å (of which 2 Zr are now 2.43 to 2.65 Å away), and lies 0.5 Å off the site, and one N atom has moved 1.0 Å towards the defect's site. At a charge of +3, with one unpaired electron and 62% of the atoms' spin on one C, one N and one Zr, it has 1 N at 1.26 Å and 1 Zr at 2.43 Å, where O had 4 Zr at 2.10 to 2.30 Å (of which 3 Zr are now 2.31 to 2.80 Å away), and lies 0.6 Å off the site, and one N atom has moved 1.1 Å towards the defect's site. At a charge of +4, it has 1 N at 1.20 Å, where O had 4 Zr at 2.10 to 2.30 Å (of which 4 Zr are now 2.40 to 3.15 Å away), and lies 0.8 Å off the site, and one N atom has moved 1.4 Å towards the defect's site.", "At a charge of 0 it or the atoms near it can rearrange, but the best such structure that was found misses being stable by 0.72 eV where it comes nearest: it has 1 N at 1.53 Å and 3 Zr at 2.14 to 2.22 Å, where O had 4 Zr at 2.10 to 2.30 Å (of which 1 Zr is now 2.74 Å away), and lies 0.7 Å off the site, and one N atom has moved 0.8 Å towards the defect's site.", "These energies put the crystal 3 meV per atom above its competing phases of other formulas, which is within the functional's error, so it is taken as level with them, which narrows the chemical potentials' range or fixes them.", "N₂ and O₂ are taken as no richer than at 1000 K and 1 bar, and all else is at 0 K. With the Fermi level less than 0.47 eV above the valence-band top, or less than 0.16 eV below the conduction-band bottom, its energy is below zero, so it would form until it had pushed the Fermi level back.", "The charge +3 is stable by only 0.04 eV, which is within this method's error, so it may not be stable at all. No charge more positive than +4 was calculated, though it may reach one, so a level may be missing, and the formation energy too high. Only the nearest neighbours are listed, so longer bonds may be left out. HSE06 often makes so wide a gap too narrow, by a few tenths of an eV or, in the widest, by over 2 eV, so levels may lie further from one edge or both than is given, and one just inside the true gap may be missed. The edges' error also passes into the formation energies of charged states, and of those with a shallow or localised carrier.", "With two or more holes, this defect may have a lower structure than the search found, since the atoms around it can then bond or move in more ways than were tried. So the values that this is likeliest to change aren't given, and the others are for the structures that were found."]}, "run_times": {"this_property": ["Our DFT code, r²SCAN single point (16 atoms, 48 k-points): 8 s on 4 vCPUs (AMD EPYC).", "Our DFT code, HSE06 single point with band energies (16 atoms, 24 k-points, bands at 4 k-points): 72 s on 16 vCPUs (AMD EPYC).", "Our DFT code, r²SCAN single point with band energies (16 atoms, 98 k-points, bands at 4 k-points): 15 s on 4 vCPUs (AMD EPYC).", "Our DFT code, r²SCAN DFPT Γ-point phonons, permittivity and Born charges with their ground state (16 atoms, 48 k-points, further k-points of its own for the field's response): 48 s on 16 vCPUs (AMD EPYC).", "pydefect, finite-size charge corrections, 36 runs: 2 to 9 s each on 4 vCPUs, summing to 2.0 min.", "Our DFT code, r²SCAN single point, 9 runs (80 atoms, 1 k-point): from 15 s to 49 s (spin-polarised, charged cell) on 4 vCPUs (Intel Xeon), summing to 4.0 min.", "Our DFT code, r²SCAN single point with band energies (16 atoms, 98 k-points, bands at 15 k-points): 26 s on 4 vCPUs (Intel Xeon).", "Its runs, timed or not, include those on the perfect crystal, and any on an element, but not those behind its hull of competing phases."]}}